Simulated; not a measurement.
{"formula": "SrMgGe2O6", "space_group": "C2/c", "property": "relaxed structure and formation energy", "method": {"name": "r²SCAN", "program": "dft", "known_error": "On oxides and halides in our tests, it missed measured formation enthalpies by 0.07 eV per atom and volumes by 1% on average. Its competing phases and elements may have used one too. Put on one zero, their energies agreed within 0.13 meV per atom in nine of ten, but about one magnetic run in fifty ended in another state."}, "notes": ["A learned potential took the relaxation's first steps, and DFT finished it. No distortion of lower symmetry was looked for, except any that an order of spins or orbitals brings, so the crystal may be unstable against one.", "The hull is built from a list of measured and predicted phases of these elements, in the same method. Most of those were relaxed by a learned potential and then loosely by DFT, which in a few left the potential's cell as it was.", "A label such as O1 counts that element's sites, in the structure's order.", "The formation energy is relative to fcc Sr (ferromagnetic in r²SCAN, unlike the real metal; the moments lower that metal by about 8 meV per Sr atom), hcp Mg, diamond Ge and O₂ molecules.", "Our list of phases has no other structure of this formula, so none was compared.", "The gap in r²SCAN is typically 20 to 30% too narrow, by our tests."], "structure": {"cell": {"a": 10.225, "b": 9.265, "c": 5.49, "beta": 105.64}, "sites": [["Sr", "4e", 0, 0.1931, 0.25], ["Mg", "4e", 0, 0.5889, 0.25], ["Ge", "8f", 0.2191, 0.0969, 0.7906], ["O", "8f", 0.1065, 0.4176, 0.1294], ["O", "8f", 0.1426, 0.2599, 0.694], ["O", "8f", 0.1451, 0.0194, 0.0213]], "relaxed_in": "r²SCAN", "before_relaxation": {"source": "a guess, made by putting other elements into another crystal's structure, and relaxing or resizing it with learned potentials", "space_group": "C2/c", "cell": {"a": 10.241, "b": 9.263, "c": 5.49, "beta": 105.74}, "sites": [["Sr", "4e", 0, 0.1932, 0.25], ["Mg", "4e", 0, 0.5897, 0.25], ["Ge", "8f", 0.2193, 0.0968, 0.7899], ["O", "8f", 0.1064, 0.418, 0.1292], ["O", "8f", 0.143, 0.26, 0.6941], ["O", "8f", 0.1453, 0.0191, 0.0201]]}}, "values": {"formation_energy_eV_per_atom": -2.456, "energy_above_hull_meV_per_atom": 0, "cohesive_energy_eV_per_atom": 5.29, "band_gap_eV": 4.1, "gap_is_direct": false, "least_direct_gap_eV": 4.11, "density_g_per_cm3": 4.68, "volume_Å3_per_atom": 12.52, "magnetic_order": "none", "dimensions_of_bonding": 3, "is_polar": false, "nearest_neighbours_Å": {"Ge–O": 1.72, "Mg–O": 2.07, "Sr–O": 2.52}, "neighbours": {"Sr": "8 O at 2.52 to 2.71 Å", "Mg": "6 O (2 at 2.07, 2 at 2.10 and 2 at 2.13 Å) [MgO₆ octahedron, angles 81 to 97°]", "Ge": "4 O (2 at 1.72, 1 at 1.79 and 1 at 1.82 Å) [GeO₄ tetrahedron, angles 100 to 120°]", "O1": "1 Ge at 1.72 Å, 2 Mg at 2.07 and 2.13 Å and 1 Sr at 2.52 Å", "O2": "1 Ge at 1.72 Å, 1 Mg at 2.10 Å and 1 Sr at 2.56 Å", "O3": "2 Ge at 1.79 and 1.82 Å (130° apart) and 2 Sr at 2.66 and 2.71 Å"}, "shortest_distances_of_other_pairs_Å": {"Mg–Mg": 3.2, "Mg–Ge": 3.27, "Ge–Ge": 3.28, "Sr–Ge": 3.32, "Sr–Mg": 3.41}, "lowest_mixture_of_other_formulas": [{"formula": "MgGeO3", "space_group": "C2/c", "share_of_atoms": 0.5, "formation_energy_eV_per_atom": -2.351, "structure_is_from": "the Materials Project"}, {"formula": "SrGeO3", "space_group": "P-1", "share_of_atoms": 0.5, "formation_energy_eV_per_atom": -2.521, "structure_is_from": "the Materials Project"}], "energy_above_that_mixture_meV_per_atom": -19}, "notes_on_the_results": {"notes": ["Through its 8 O, Sr shares edges with 2 Sr, 3 Mg and 4 Ge, and corners with 4 Ge. Through its 6 O, Mg shares edges with 3 Sr and 2 Mg, and corners with 6 Ge. Through its 4 O, Ge shares edges with 2 Sr, and corners with 2 Sr, 3 Mg and 2 Ge (Ge–O–Ge 130°).", "The relaxed crystal is itself among the listed phases, one built by analogy with a form of CaMgGe₂O₆.", "No moments survive from a start with parallel spins.", "The band gap is indirect, from the zone-boundary point k = (1, 0, 0) to Γ. The least direct gap lies at Γ. Here k is in the reciprocal axes of the conventional cell."]}, "run_times": {"relaxation_and_ground_state": ["The learned potential PET-MAD, first guess at the structure, which DFT may not use (20 atoms): 16 s on 4 vCPUs (AMD EPYC).", "r²SCAN single point (20 atoms, 40 k-points, spin-polarised): 17 s on 4 vCPUs (AMD EPYC).", "r²SCAN single point (20 atoms, 168 k-points): 8 s on 16 vCPUs (AMD EPYC).", "r²SCAN relaxation (20 atoms, 40 k-points, 5 steps): 10 s on 16 vCPUs (AMD EPYC).", "r²SCAN single point with band energies, 2 runs (20 atoms, 40 k-points): 7 s (bands at 38 k-points) and 12 s (bands at 87 k-points) on 16 vCPUs (AMD EPYC).", "Together these used 12 vCPU-minutes."]}}